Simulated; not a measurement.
{"formula": "La10In3Sb3", "space_group": "P-62m", "property": "Bader charges", "method": {"name": "r²SCAN, with Bader's analysis of the density", "program": "our DFT code", "known_error": "In our tests on over 100 crystals, our DFT code's and VASP's mean charges of an element differed by 0.01 e in the median, and by about 0.3 e at most, in perchlorates, where our DFT code's match a calculation with all the electrons."}, "notes": ["Sites are numbered by element in the order of the structure's list, and are given only where an element's atoms differ by 0.05 e or more.", "A Bader charge is not an oxidation state: in a salt it's usually smaller, and in an alloy it also counts how the atoms share the space.", "Our own script averages the atoms' charges, and gives any maximum of the density on a bond between two like atoms of a non-metal or metalloid to those atoms.", "Electrons between the atoms, as in an electride, count as an atom's unless the density has a maximum there.", "The values leave out spin–orbit coupling.", "The remaining notes are on the crystal's structure and ground state.", "r²SCAN can give a metal moments that are too large, or that the real one lacks, and can choose the wrong order."], "caution": "The crystal's structure or ground state is in some doubt; see the notes after the results.", "structure": {"cell": {"a": 9.622, "c": 6.836}, "sites": [["La", "3f", 0.2672, 0, 0], ["La", "3g", 0.7438, 0, 0.5], ["La", "4h", "1/3", "2/3", 0.2693], ["In", "3f", 0.62, 0, 0], ["Sb", "3g", 0.3814, 0, 0.5]], "relaxed_in": "r²SCAN", "starting_structure": "a calculated one from the Alexandria database"}, "values": {"mean_charges_e": {"La": 1.1, "In": -1.85, "Sb": -1.82}, "charges_of_unlike_sites_e": {"La1": 1.2, "La2": 1.08, "La3": 1.04}, "mean_basin_volumes_Å3": {"La": 29.3, "In": 43.2, "Sb": 41.7}}, "ground_state": {"method": "r²SCAN", "program": "our DFT code", "energy_above_hull_meV_per_atom": 35, "magnetic_order": "antiferromagnetic", "kind_of_order_is_decided_in_this_method": false}, "notes_on_the_results": {"notes": ["The remaining notes are on the crystal's structure and ground state.", "The magnetic order is undecided, since the lowest states are too close to rank with confidence."]}, "run_times": {"this_property": ["Our DFT code, r²SCAN single point with Bader charges (32 atoms, 144 k-points, spin-polarised): 34 min on 16 vCPUs (Intel Xeon)."]}}